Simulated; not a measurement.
{"formula": "MnS2", "space_group": "Pa-3", "property": "relaxed structure and ground state", "method": {"name": "RPBE", "program": "dft", "in_general": "The crystal is relaxed with density functional theory in a plane-wave PAW code, using RPBE, a GGA functional, with spin. DFT starts from a learned potential's guess (PET-MAD or PET-OMat) where that lies near the starting structure, and from the starting structure too where the guess goes far. A few collinear magnetic orders are tried wherever a moment survives, and the relaxation keeps the starting symmetry unless such an order lowers it. All this is at 0 K, for perfectly ordered crystals, without zero-point energy, spin–orbit coupling, a Hubbard U or long-range dispersion forces."}, "values": {"volume_Å3_per_atom": 19.09, "density_g_per_cm3": 3.45, "formation_energy_eV_per_atom": -0.332, "band_gap_eV": 0.62, "least_direct_gap_eV": 0.8, "magnetic_order": "antiferromagnetic", "net_spin_moment_μB_per_formula_unit": 0.0, "largest_atomic_spin_moment_μB": 4.15}, "structure": {"cell": {"a": 6.119}, "sites": [["Mn", "4a", 0, 0, 0], ["S", "8c", 0.4002, 0.4002, 0.4002]], "relaxed_in": "RPBE", "starting_structure": "a measured one from the Crystallography Open Database", "before_relaxation": {"space_group": "Pa-3", "cell": {"a": 6.097}, "sites": [["Mn", "4a", 0, 0, 0], ["S", "8c", 0.4012, 0.4012, 0.4012]]}}, "measured": ["The calculation began from the structure of COD 9008044 (Zeitschrift fur Kristallographie 89 182 1934)."], "notes_on_the_results": {"notes": ["Relaxed MnS₂: space group Pa-3, 12 atoms in the primitive cell, 19.09 Å³ per atom, 3.45 g/cm³", "Neighbours: Mn has 6 S at 2.60 Å [MnS₆ octahedron, angles 87 to 93°]. S has 1 S at 2.11 Å and 3 Mn at 2.60 Å.", "Formation energy: −0.332 eV per atom, from α-Mn (space group I-43m, taken as ferrimagnetic, unlike the real metal) and orthorhombic S₈ (space group Fddd).", "Magnetism: antiferromagnetic, with no net moment. Spins are opposed in 2/3 of the Mn–Mn pairs at 4.33 Å and in 1/3 at 6.12 Å. The moments within atomic spheres, whose radii are about 0.4 of each atom's shortest bond and so grow with it, are Mn ±4.15 μB.", "This is the lowest state found from seven collinear starts. On the structure relaxed from parallel spins, rougher runs with fewer k-points give the states these energies in meV per Mn, by the share of Mn–Mn pairs that are opposed: this order (2/3 at 4.39 Å and 1/3 at 6.20 Å), −134; 2/3 at 4.39 Å and none at 6.20 Å, −128; half at 4.39 Å and all at 6.20 Å, −117; half at 4.39 Å and 2/3 at 6.20 Å, −113; parallel, 0. With each relaxed and with the full k-points, this state lies 151 meV per Mn below parallel spins. The list leaves out further states, from −96 up. In the list, the state at 0 is a metal.", "This order shifts atoms by up to 0.03 Å, which is averaged out in the structure above. Before that averaging, Mn has 6 S at 2.56 to 2.63 Å.", "Band gap (RPBE): 0.62 eV, indirect. The least direct gap is 0.80 eV. That is in the zone of the magnetic cell, which is twice as large as the crystal's primitive cell and folds its bands."]}, "run_times": {"this_calculation": ["The learned potential PET-OMat, first guess at the structure, which DFT may not use (12 atoms): 10 s on 4 vCPUs (Intel Xeon).", "RPBE single point, 9 runs (spin-polarised): from 6 s (12 atoms, 54 k-points) to 68 s (24 atoms, 64 k-points, light settings) on 4 vCPUs, summing to 4.9 min.", "RPBE single point, 4 runs (spin-polarised): from 7 s (24 atoms, 4×4×4 k-mesh, light settings) to 19 s (24 atoms, 128 k-points) on 16 vCPUs, summing to 56 s.", "RPBE relaxation, 3 runs (spin-polarised): from 8 s (12 atoms, 250 k-points, 4 steps) to 42 s (24 atoms, 48 k-points, 6 steps) on 16 vCPUs (AMD EPYC), summing to 77 s.", "RPBE single point with band energies, 3 runs (24 atoms, 128 k-points, spin-polarised): from 49 s (bands at 29 k-points) to 81 s (bands at 84 k-points) on 16 vCPUs (AMD EPYC), summing to 3.3 min.", "Together these used 1.8 vCPU-hours."]}}